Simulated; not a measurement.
{"formula": "Rh3Pt7", "space_group": "C2/m", "property": "plasma frequency and Fermi velocity", "method": {"name": "r²SCAN", "program": "The DFT code and BoltzTraP2 26.3.1", "known_error": "In our tests on 28 metals, its plasma frequencies missed the measured ones by 13% in the median and were mostly too high, most of all in the magnets Fe and FeSn, at 1.7 and 2.6 times the measured."}, "notes": ["These are the figures of the magnetic order that is given, and can change much with that order.", "The remaining notes are on the crystal's structure and ground state.", "The magnetic orders were compared without spin–orbit coupling, which is strong on Rh, and can change which is lowest.", "r²SCAN can give a metal moments that are too large, or that the real one lacks, and can choose the wrong order."], "caution": "Some of these results are doubtful; see the notes after them.", "values": {"plasma_frequency_eV": null, "rms_fermi_velocity_1e5_m_per_s": null, "resistivity_times_mean_free_path_1e-16_ohm_m2": null, "spin_polarisation_of_current_percent": null}, "structure": {"cell": {"a": 14.11, "b": 3.898, "c": 5.53, "beta": 101.17}, "sites": [["Rh", "2a", 0, 0, 0], ["Rh", "4i", 0.2022, 0, 0.5992], ["Pt", "2c", 0, 0, 0.5], ["Pt", "4i", 0.1997, 0, 0.1007], ["Pt", "4i", 0.3986, 0, 0.6989], ["Pt", "4i", 0.4007, 0, 0.2009]], "relaxed_in": "r²SCAN", "starting_structure": "a calculated one from the Alexandria database"}, "ground_state": {"method": "r²SCAN", "program": "dft", "energy_above_hull_meV_per_atom": 8, "magnetic_order": "ferromagnetic"}, "notes_on_the_results": {"notes": ["The sums over the Fermi surface are at 300 K, without spin–orbit coupling. The plasma frequency is Drude's, unscreened. All electrons are taken to have one mean free path λ, which isn't calculated. Correlations that make electrons heavier are left out. The figures below failed a check, so they are only a guide, and aren't given as values.", "The plasma frequency is 6.91 eV at 2° from c, 6.79 along b and 6.07 at 2° from the normal to the bc plane, with a root mean square of 6.60. The root-mean-square velocity is 4.32 × 10⁵ m/s.", "The resistivity times λ is 5.20 × 10⁻¹⁶ Ω m² along c, 5.37 along b and 6.50 normal to the bc plane, with a harmonic mean of 5.64.", "The mean plasma frequency is 4.60 eV for the majority spin and 4.73 eV for the minority spin, which add in squares. In these sums the two spins have 0.69 and 0.64 states per eV and atom, with root-mean-square velocities of 4.19 and 4.45 × 10⁵ m/s. With one relaxation time, the current's spin polarisation is 3%, in favour of the minority spin.", "These figures aren't quite converged: between the two densest k-meshes that were used, the lowest, the middle and the highest plasma frequency differ by 0.34, 0.35 and 0.37 eV, and their root mean square by 5%.", "These figures fail our check of the slopes at some points, where the interpolated ones are about 9% too shallow."]}, "run_times": {"this_property": ["r²SCAN single point with band energies, 36 runs (10 atoms, 648 k-points, spin-polarised): from 23 s (bands at 339 k-points) to 1.7 min (bands at 412 k-points) on 16 vCPUs, summing to 29 min.", "BoltzTraP2, band interpolation and Boltzmann transport, 4 runs (10 atoms, 26 bands): from 16 s (164 irreducible k-points) to 68 s (2,871 irreducible k-points) on 4 vCPUs (AMD EPYC), summing to 2.1 min.", "BoltzTraP2, band interpolation and Boltzmann transport (10 atoms, 26 bands, 8,251 irreducible k-points): 4.4 min on 32 vCPUs (AMD EPYC).", "Together these used 10 vCPU-hours."]}}